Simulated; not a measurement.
{"formula": "Tl2BiGaO4", "space_group": "Pmn2_1", "property": "effective masses", "method": {"name": "r²SCAN+rVV10 without spin–orbit coupling or phonons, as the bare bands' conductivity masses, averaged over each edge's carriers at 300 K", "program": "The DFT code and BoltzTraP2 26.3.1", "known_error": "In our tests against HSE06 with spin–orbit coupling, r²SCAN's mean masses were 8% off for the electrons of 12 semiconductors and 13% off for the holes of nine, which were mostly too light."}, "notes": ["The layers lie in the ac plane.", "A carrier's mass is the harmonic mean over directions.", "The distance to the next band is the least at one k-point, among the states within 0.1 eV of the edge.", "Spin–orbit coupling on its heavy atoms can change the masses markedly.", "Coordinates of k are in the reciprocal axes of the conventional cell.", "The remaining notes are on the crystal's structure and ground state.", "The gap in r²SCAN+rVV10 is typically 20 to 30% too narrow, by our tests.", "With spin–orbit coupling a gap in r²SCAN+rVV10 is usually too narrow, so it needn't be nearer the real one than the gap without."], "structure": {"cell": {"a": 7.617, "b": 7.716, "c": 5.149}, "sites": [["Tl", "4b", 0.2141, 0.1731, 0], ["Bi", "2a", 0, 0.6868, 0.0048], ["Ga", "2a", 0, 0.4096, 0.4824], ["O", "2a", 0, 0.4255, 0.1155], ["O", "2a", 0, 0.6424, 0.5937], ["O", "4b", 0.2038, 0.3045, 0.5761]], "relaxed_in": "r²SCAN+rVV10", "starting_structure": "a calculated one from the Alexandria database"}, "values": {"electron_mass_mₑ": 0.62, "electron_masses_by_direction_mₑ": {"along a": 0.32, "along c": 0.85, "along b": 2.0}, "electron_mass_within_layers_mₑ": 0.46, "electron_density_of_states_mass_mₑ": 2.0, "effective_density_of_conduction_states_at_300_K_per_cm3": 6.9e+19, "conduction_bottom_at": "zone-boundary point k = (0, 0.5, 0.5)", "distance_to_the_next_conduction_band_eV": 0.0, "hole_mass_mₑ": 1.2, "hole_masses_by_direction_mₑ": {"along a": 0.61, "along b": 2.1, "along c": 2.5}, "hole_mass_within_layers_mₑ": 0.98, "hole_density_of_states_mass_mₑ": 1.5, "effective_density_of_valence_states_at_300_K_per_cm3": 4.5e+19, "valence_top_at": "zone-boundary point k = (0, 0.5, 0)", "distance_to_the_next_valence_band_eV": 0.6}, "ground_state": {"method": "r²SCAN+rVV10", "program": "dft", "energy_above_hull_meV_per_atom": 76, "magnetic_order": "none"}, "notes_on_the_results": {"notes": ["Two bands meet at the conduction bottom, to within 5 meV."]}, "run_times": {"this_property": ["r²SCAN+rVV10 single point with band energies, 6 runs (16 atoms, 45 k-points): from 14 s (bands at 212 k-points) to 46 s (bands at 320 k-points) on 16 vCPUs, summing to 2.9 min.", "r²SCAN+rVV10 single point with band energies (16 atoms, 45 k-points, bands at 1 k-point): 14 s on 4 vCPUs (Intel Xeon).", "BoltzTraP2, band interpolation and Boltzmann transport (16 atoms, 4 bands, 720 irreducible k-points): 19 s on 4 vCPUs (Intel Xeon).", "Together these used 48 vCPU-minutes."]}}